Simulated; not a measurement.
{"formula": "MgZnS2", "space_group": "Pmn2_1", "property": "band gap under pressure", "method": {"name": "r²SCAN, from cells of slightly less and more volume with the shape and atoms relaxed, at 0 K", "program": "dft", "known_error": "In our tests of r²SCAN on nine mostly stiff crystals without moments, the gap's dE/d ln V was on average 1.0 eV from the measured one and its dE/dP 7 meV per GPa, though a soft crystal's error per GPa can be many times that."}, "notes": ["The remaining notes are on the crystal's structure and ground state.", "The gap in r²SCAN is typically 20 to 30% too narrow, by our tests."], "values": {"gap_slope_with_pressure_meV_per_GPa": 70.4, "gap_slope_with_log_volume_eV": -4.79, "least_direct_gap_slope_with_log_volume_eV": -4.79, "hydrostatic_bulk_modulus_GPa": 68.1}, "structure": {"cell": {"a": 3.906, "b": 6.812, "c": 6.344}, "sites": [["Mg", "2a", 0, 0.0871, 0], ["Zn", "2a", 0, 0.4197, 0.4992], ["S", "2a", 0, 0.0943, 0.6158], ["S", "2a", 0, 0.427, 0.1282]], "relaxed_in": "r²SCAN", "starting_structure": "a calculated one from the Alexandria database"}, "ground_state": {"method": "r²SCAN", "program": "dft", "energy_above_hull_meV_per_atom": 26, "band_gap_eV": 3.32, "magnetic_order": "none"}, "notes_on_the_results": {"notes": ["With 2% less and more volume (steps of 0.02 in ln V), and the shape and atoms relaxed, the pressure changes by +1.42 and −1.30 GPa, which is a bulk modulus of 68.1 GPa. Each 1% of volume changes a by 0.35%, b by 0.32% and c by 0.33%.", "The r²SCAN gap changes by +96 meV when squeezed and by −95 meV when stretched, so dE/d ln V is −4.79 eV and dE/dP is 70.4 meV per GPa.", "The gap stays direct, so the least direct gap has nearly the same slope."]}, "run_times": {"this_property": ["r²SCAN relaxation in a fixed cell, 6 runs (8 atoms, 224 k-points): from 8 s (2 steps) to 14 s (4 steps) on 16 vCPUs (AMD EPYC), summing to 67 s.", "r²SCAN single point with band energies, 3 runs (8 atoms, 54 k-points): from 12 s (bands at 57 k-points) to 13 s (bands at 58 k-points) on 4 vCPUs (AMD EPYC), summing to 38 s.", "Together these used 20 vCPU-minutes."]}}